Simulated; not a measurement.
{"formula": "CrOSe", "space_group": "C2/m", "property": "lattice thermal conductivity", "of": {"temperature_K": 300}, "method": {"name": "the phonons' Boltzmann equation with three-phonon, four-phonon and isotope scattering but none by spins, and wave-like tunnelling between branches, on forces from r²SCAN", "program": "The DFT code, phono3py 4.13 and FourPhonon 1.3, with our own scripts for the force constants", "known_error": "In our test of r²SCAN near 300 K on 44 crystals that are bonded in three dimensions, it lay typically 13% above single crystals' measured values and 50% above polycrystals', and one in ten was off by a factor of 2. None of those was a metal or a magnet, or held hydrogen."}, "notes": ["The conductivity is a mean over directions, for the perfect lattice as it is at 0 K, whether or not that survives to this temperature.", "The force constants were fitted to the forces in 244 randomly displaced supercells, with Born charges found by perturbation theory with PBEsol+U, on the crystal as relaxed in that, with a U of 2.8 eV on Cr.", "The forces are those of the antiferromagnetic state that was calculated, at 0 K. Heat that the spins carry is left out, and so is their scattering of phonons. That scattering would lower the lattice's part, above all where the spins are disordered. In our test at 300 K, MnF₂, MnO and MnTe, and NiO and Fe₂O₃ with a U, came out at 0.7 to 1.4 times their measured conductivities, but Cr₂O₃ at 3.4 times.", "The strongest bonds set the cubic forces' share, which says little of a loosely held atom.", "The carriers' medians are weighted by the heat that each mode carries, and that of the free path needn't be the product of the other two. These medians follow whichever modes still carry the heat, so more scattering can raise them.", "Branches are counted from the lowest at each wavevector.", "The phonons' mesh has 2,550 wavevectors, and a listed mode's share of the heat is that of all its equivalent wavevectors together. The modes nearest Γ also stand for the longer waves that the mesh misses, so their shares, and those of the lowest frequencies, depend on the mesh.", "The grains' walls are taken to scatter every phonon. The values by axis within one grain include tunnelling.", "The crystal is taken as perfectly ordered, and any mixing of its elements on one kind of site, as in a solid solution, would usually lower the conductivity, and greatly if their masses differ widely.", "The heat capacity and the diffusivity too are the vibrations' alone.", "Wavevectors q are in the reciprocal axes of the conventional cell.", "The remaining notes are on the crystal's structure and ground state.", "r²SCAN can choose the wrong magnetic order, or give one to a crystal that really has none."], "caution": "The crystal's structure or ground state is in some doubt; see the notes after the results.", "values": {"conductivity_W_per_m_K": 19, "conductivity_by_axis_W_per_m_K": {"a": 16, "b": 20, "c": 22}, "isotopically_pure_conductivity_W_per_m_K": 20, "conductivity_in_100_nm_grains_W_per_m_K": 9.4, "conductivity_by_axis_within_one_100_nm_grain_W_per_m_K": {"a": 6.5, "b": 10, "c": 12}, "frequency_below_which_heat_is_carried_in_100_nm_grains_cm-1": {"50%": 94, "90%": 244}, "percent_of_heat_by_the_lowest_three_branches_in_100_nm_grains": 64, "lattice_thermal_diffusivity_mm2_per_s": 8.4, "isochoric_heat_capacity_MJ_per_m3_K": 2.24, "heat_carriers": {"median_free_path_nm": 100, "median_speed_km_per_s": 3.0, "median_lifetime_ps": 35, "percent_of_heat_capacity_that_carries_half_the_heat": 1.2}, "frequency_below_which_heat_is_carried_cm-1": {"50%": 63, "90%": 181}, "percent_of_heat_by_frequency_cm-1": {"0 to 25": 11, "25 to 50": 28, "50 to 75": 20, "75 to 100": 15, "100 to 125": 7, "125 to 150": 5, "150 to 175": 3, "175 to 200": 2, "200 to 225": 2, "225 to 250": 1, "over 250": 5}, "percent_of_heat_by_branch": {"1": 22, "2": 33, "3": 26, "4": 3, "5": 4, "6": 6, "7 to 18": 7}, "modes_that_carry_the_most_heat": [{"branch": 3, "at": "q = (0, 1/17, 0)", "equivalent_wavevectors": 2, "frequency_cm-1": 33, "speed_km_per_s": 5.6, "lifetime_ps": 160, "percent_of_heat": 1.8}, {"branch": 3, "at": "q = (1/5, 0, 0)", "equivalent_wavevectors": 2, "frequency_cm-1": 28, "speed_km_per_s": 6.0, "lifetime_ps": 180, "percent_of_heat": 1.8}, {"branch": 2, "at": "q = (1/5, 0, 0)", "equivalent_wavevectors": 2, "frequency_cm-1": 13, "speed_km_per_s": 3.0, "lifetime_ps": 720, "percent_of_heat": 1.8}, {"branch": 2, "at": "q = (0, 0, 1/15)", "equivalent_wavevectors": 2, "frequency_cm-1": 19, "speed_km_per_s": 3.6, "lifetime_ps": 370, "percent_of_heat": 1.8}, {"branch": 3, "at": "q = (0, 0, 1/15)", "equivalent_wavevectors": 2, "frequency_cm-1": 39, "speed_km_per_s": 5.9, "lifetime_ps": 130, "percent_of_heat": 1.7}, {"branch": 2, "at": "q = (1/5, 1/17, 0)", "equivalent_wavevectors": 4, "frequency_cm-1": 25, "speed_km_per_s": 3.3, "lifetime_ps": 230, "percent_of_heat": 1.5}, {"branch": 3, "at": "q = (0, 1/17, 1/15)", "equivalent_wavevectors": 4, "frequency_cm-1": 46, "speed_km_per_s": 5.0, "lifetime_ps": 99, "percent_of_heat": 1.5}, {"branch": 3, "at": "q = (1/5, 1/17, 0)", "equivalent_wavevectors": 4, "frequency_cm-1": 40, "speed_km_per_s": 5.3, "lifetime_ps": 84, "percent_of_heat": 1.4}], "heat_capacity_weighted_anharmonic_linewidth_percent_of_frequency": 1.0, "cubic_forces_at_classical_thermal_displacements_percent_of_harmonic": 17, "four_phonon_percent_of_heat_carrying_phonons_scattering": 4, "tunnelling_percent_of_conductivity": 0}, "structure": {"cell": {"a": 14.544, "b": 3.382, "c": 3.894, "beta": 102.95}, "sites": [["Cr", "4i", 0.1925, 0, 0.1993], ["O", "4i", 0.2216, 0, 0.7265], ["Se", "4i", 0.431, 0, 0.7735]], "relaxed_in": "r²SCAN", "starting_structure": "a calculated one from the Alexandria database"}, "ground_state": {"method": "r²SCAN", "program": "dft", "energy_above_hull_meV_per_atom": 190, "magnetic_order": "antiferromagnetic"}, "notes_on_the_results": {"notes": ["The conductivity would be 4% higher without four-phonon scattering, and 1% lower in the relaxation-time approximation.", "Our own correction for the longest sound waves, which phono3py's mesh samples poorly, gives 10% of the conductivity.", "By the fitted force constants, the lowest optical mode at Γ is 109 cm⁻¹, moving the atoms mostly along b, with 78% of its kinetic energy on Se and 22% on Cr; and the lowest mode of the waves that double the cell, at the zone-boundary point q = (1, 0, 0), is 39 cm⁻¹, moving the atoms mostly along b, with 48% of its kinetic energy on Se, 42% on Cr and 10% on O. Under 40 cm⁻¹ the fit can be off by tens of cm⁻¹, and can hide a weak instability. A mode can be low because its atoms are heavy, so these shares needn't show which atom is held most loosely.", "A separate calculation of its harmonic spectrum, by frozen waves, found no imaginary mode at its own wavevectors.", "The remaining notes are on the crystal's structure and ground state.", "Without a U, the gap in r²SCAN of a compound with moments on an open d shell can be several times too narrow."]}, "run_times": {"this_property": ["Drawing of randomly displaced supercells: 2 s on 4 vCPUs (AMD EPYC).", "r²SCAN single point, 222 runs (spin-polarised): from 7 s (18 atoms, 30 k-points) to 64 s (30 atoms, 36 k-points) on 16 vCPUs, summing to 58 min.", "r²SCAN single point, 26 runs (18 atoms, spin-polarised): from 18 s (20 k-points) to 29 s (25 k-points) on 4 vCPUs (AMD EPYC), summing to 9.2 min.", "PBEsol+U single point, 3 runs (6 atoms, spin-polarised): from 10 s (100 k-points) to 19 s (480 k-points) on 4 vCPUs (AMD EPYC), summing to 45 s.", "PBEsol+U relaxation (6 atoms, 200 k-points, spin-polarised, 7 steps): 27 s on 4 vCPUs (AMD EPYC).", "PBEsol+U single point with band energies (6 atoms, 392 k-points, bands at 340 k-points, spin-polarised): 18 s on 16 vCPUs (Intel Xeon).", "PBEsol+U single point with band energies, 2 runs (6 atoms, 392 k-points, spin-polarised): 20 s (bands at 26 k-points) and 21 s (bands at 47 k-points) on 4 vCPUs (AMD EPYC).", "PBEsol+U DFPT permittivity and Born charges with their ground state (6 atoms, 243 k-points, further k-points of its own for the field's response, spin-polarised): 66 s on 16 vCPUs (Intel Xeon).", "phono3py and FourPhonon, phonon Boltzmann transport with three-phonon scattering and randomly sampled four-phonon processes, after a fit of force constants to given forces (6 atoms, 2,550 three-phonon q-points): 7.3 min on 16 vCPUs (AMD EPYC).", "Together these used 18 vCPU-hours."]}}